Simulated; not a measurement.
{"formula": "Ti2Se3S", "space_group": "P-3m1", "property": "band gap", "method": {"name": "HSE06, without phonons or spin–orbit coupling", "program": "dft", "known_error": "In our tests HSE06 closed several narrow gaps, of up to 0.3 eV, and an optical one of 0.75 eV. A zero can also be false where the real crystal has a lower symmetry."}, "notes": ["The calculation keeps the crystal's symmetry, so it could miss a gap that needs orbitals or charges to order, or atoms to pair."], "values": {"band_gap_eV": 0.0}, "structure": {"cell": {"a": 7.01, "c": 6.036}, "sites": [["Ti", "1a", 0, 0, 0], ["Ti", "3e", 0.5, 0, 0], ["Se", "6i", 0.1665, 0.8335, 0.2558], ["S", "2d", "1/3", "2/3", 0.777]], "relaxed_in": "r²SCAN+rVV10", "starting_structure": "a calculated one from the Alexandria database"}, "ground_state": {"method": "r²SCAN+rVV10", "program": "dft", "energy_above_hull_meV_per_atom": 4, "band_gap_eV": 0.0, "magnetic_order": "none"}, "notes_on_the_results": {"notes": ["The bands touch, cross or nearly do, so any gap is under 0.05 eV.", "The band edges aren't followed once the gap has closed, so how far the bands overlap or have crossed is unknown."]}, "run_times": {"this_property": ["HSE06 single point with band energies (12 atoms, 80 k-points, bands at 5 k-points): 50 s on 16 vCPUs (AMD EPYC).", "HSE06 single point (12 atoms, 80 k-points): 21 s on 16 vCPUs (AMD EPYC).", "Together these used 19 vCPU-minutes."]}}